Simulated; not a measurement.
{"formula": "C13H11NO3S", "space_group": "P-1", "property": "Bader charges", "method": {"name": "r²SCAN+rVV10, with Bader's analysis of the density", "program": "our DFT code", "known_error": "In our tests on over 100 crystals, our DFT code's and VASP's mean charges of an element differed by 0.01 e in the median, and by about 0.3 e at most, in perchlorates, where our DFT code's match a calculation with all the electrons."}, "notes": ["Sites are numbered by element in the order of the structure's list, and are given only where an element's atoms differ by 0.05 e or more.", "A Bader charge is not an oxidation state: in a salt it's usually smaller, and in an alloy it also counts how the atoms share the space.", "Our own script averages the atoms' charges, and gives any maximum of the density on a bond between two like atoms of a non-metal or metalloid to those atoms.", "The remaining notes are on the crystal's structure and ground state.", "In a crystal of molecules, the gap in r²SCAN+rVV10 was typically 35 to 45% narrower than by G₀W₀ in our tests."], "values": {"mean_charges_e": {"C": 0.06, "H": 0.07, "O": -0.72, "N": 0.31, "S": 0.26}, "charges_of_unlike_sites_e": {"C1": -0.17, "C2": 0.0, "C3": -0.03, "C4": 0.27, "C5": 0.45, "C6": -0.03, "C7": 0.01, "C8": 0.01, "C9": -0.17, "C10": -0.03, "C11": -0.02, "C12": -0.03, "C13": 0.53, "H1": 0.07, "H2": 0.06, "H3": 0.04, "H4": 0.08, "H5": 0.07, "H6": 0.03, "H7": 0.07, "H8": 0.1, "H9": 0.09, "H10": 0.12, "H11": 0.09, "O1": -0.5, "O2": -0.51, "O3": -1.16}, "mean_basin_volumes_Å3": {"C": 10.6, "H": 6.3, "O": 14.8, "N": 6.9, "S": 23.0}}, "structure": {"cell": {"a": 7.625, "b": 8.898, "c": 9.178, "alpha": 67.5, "beta": 81.16, "gamma": 82.25}, "sites": [["C", "2i", 0.0096, 0.2524, 0.3873], ["C", "2i", 0.0122, 0.321, 0.2216], ["C", "2i", 0.1465, 0.2762, 0.1226], ["C", "2i", 0.1526, 0.136, 0.4461], ["C", "2i", 0.2106, 0.7716, 0.0483], ["C", "2i", 0.2743, 0.3796, 0.6719], ["C", "2i", 0.2862, 0.1613, 0.1837], ["C", "2i", 0.2882, 0.0915, 0.3458], ["C", "2i", 0.2992, 0.5451, 0.624], ["C", "2i", 0.39, 0.2617, 0.7657], ["C", "2i", 0.4407, 0.591, 0.6726], ["C", "2i", 0.4425, 0.5261, 0.2324], ["C", "2i", 0.4665, 0.6916, 0.187], ["H", "2i", 0.0959, 0.5912, 0.8285], ["H", "2i", 0.1421, 0.3302, -0.0048], ["H", "2i", 0.1232, 0.7008, 0.1511], ["H", "2i", 0.1399, 0.8859, 0.981], ["H", "2i", 0.1625, 0.345, 0.6352], ["H", "2i", 0.2569, 0.7027, 0.9712], ["H", "2i", 0.3332, 0.4873, 0.1966], ["H", "2i", 0.3901, 0.125, 0.1064], ["H", "2i", 0.3721, 0.1328, 0.8039], ["H", "2i", 0.3932, 0.0015, 0.3982], ["H", "2i", 0.4599, 0.7192, 0.6364], ["O", "2i", 0.0414, 0.0873, 0.7059], ["O", "2i", 0.2944, 0.9607, 0.6603], ["O", "2i", 0.3585, 0.8146, 0.0981], ["N", "2i", 0.1638, 0.0561, 0.614], ["S", "2i", 0.164, 0.6935, 0.4876]], "relaxed_in": "r²SCAN+rVV10", "starting_structure": "a measured one from the Crystallography Open Database"}, "ground_state": {"method": "r²SCAN+rVV10", "program": "our DFT code", "energy_above_hull_meV_per_atom": 337, "magnetic_order": "none"}, "notes_on_the_results": {"notes": ["The remaining notes are on the crystal's structure and ground state.", "Its volume ends 8% smaller than in the measured structure from which it began. The calculation leaves out thermal and zero-point expansion."]}, "run_times": {"this_property": ["Our DFT code, r²SCAN+rVV10 single point with Bader charges (58 atoms, 72 k-points): 33 s on 16 vCPUs (Intel Xeon)."]}}